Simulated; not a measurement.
{"formula": "Cs3SnTe3", "space_group": "C2/c", "property": "Bader charges", "method": {"name": "r²SCAN+rVV10, with Bader's analysis of the density", "program": "our DFT code", "known_error": "In our tests on over 100 crystals, our DFT code's and VASP's mean charges of an element differed by 0.01 e in the median, and by about 0.3 e at most, in perchlorates, where our DFT code's match a calculation with all the electrons."}, "notes": ["A Bader charge is not an oxidation state: in a salt it's usually smaller, and in an alloy it also counts how the atoms share the space.", "Our own script averages the atoms' charges, and gives any maximum of the density on a bond between two like atoms of a non-metal or metalloid to those atoms.", "The values leave out spin–orbit coupling.", "The remaining notes are on the crystal's structure and ground state.", "The gap in r²SCAN+rVV10 is typically 20 to 30% too narrow, by our tests."], "structure": {"cell": {"a": 17.505, "b": 14.357, "c": 10.26, "beta": 97.15}, "sites": [["Cs", "4e", 0, 0.0874, 0.25], ["Cs", "4e", 0, 0.3906, 0.25], ["Cs", "8f", 0.092, 0.3122, 0.6342], ["Cs", "8f", 0.2133, 0.0282, 0.6825], ["Sn", "8f", 0.1762, 0.259, 0.0474], ["Te", "8f", 0.0769, 0.1303, 0.9223], ["Te", "8f", 0.1201, 0.4354, 0.9801], ["Te", "8f", 0.1882, 0.232, 0.3168]], "relaxed_in": "r²SCAN+rVV10", "starting_structure": "a measured one from the Crystallography Open Database"}, "values": {"mean_charges_e": {"Cs": 0.77, "Sn": 0.6, "Te": -0.97}, "mean_basin_volumes_Å3": {"Cs": 41.3, "Sn": 27.1, "Te": 55.9}}, "ground_state": {"method": "r²SCAN+rVV10", "program": "our DFT code", "energy_above_hull_meV_per_atom": 0, "magnetic_order": "none"}, "run_times": {"this_property": ["Our DFT code, r²SCAN+rVV10 single point with Bader charges (28 atoms, 30 k-points): 45 s on 16 vCPUs (AMD EPYC)."]}}